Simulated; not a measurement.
{"title": "A matched pair for the selective deposition of Ir: Ir(MeCp)(chd), with no inhibitor, on TiN(100) and on SiO₂", "precursor": "Ir(MeCp)(chd) [(1,3-cyclohexadiene)(methylcyclopentadienyl)iridium]", "co-reactant": "H₂ [hydrogen]", "series": ["Selective deposition: each precursor, with no inhibitor, on two surfaces. The first is bare TiN(100), and the second is amorphous SiO₂ with 4.1 OH per nm²"], "method": "Plane-wave PAW DFT, on periodic slabs. Learned potentials quenched any glass and proposed the poses and paths, and r²SCAN+rVV10 refined the lowest, so it gives the structures, bond lengths and charges. The other functionals' energies are single points on those structures, with hybrids only where the slab has a gap. A lower pose or path may exist, and only a few sorts of first reaction were searched.", "known_errors": "Such calculations failed our test of whether they predict a measured selectivity. A kinetic rule, which we fixed beforehand, turned their energies into a call of growth on one surface, on the other, or with no selectivity. It was right for 22 of 50 published cases (44%), where always saying “no selectivity” is right for 25. Of the 25 selective cases it got 6 and had 3 backwards, and it called 9 of the other 25 selective. Where all the functionals agreed it was right for 19 of 38. On 24 further cases it got 11, as does that same guess. This tests the slabs, the energies and that rule together, and says nothing of any one energy's accuracy. The simpler comparisons of rates that are given here weren't tested themselves, and neither they nor the methods' agreement should be read as a forecast of whether or where a film grows. Each surface is one small, ideal patch, which is taken to stay as it is. A rate is that of the most reactive site that was found, however scarce, so a face with few such sites can seem as reactive as one with many. Steps, grain boundaries, dirt, later reactions, the precursor's decomposition in the gas and the growth of nuclei are left out, so a ratio of first steps' rates isn't a film's selectivity. This method's transition states missed our check against measurements: r²SCAN+rVV10 put 18 of 19, mostly of small molecules on silicon and metals, lower against the gas than experiments do, and was off by 0.38 eV on average (76% of their mean size, or 3.7 decades in a rate at 250 °C), and rev-vdW-DF2 by 0.30 eV (59%). A second check judged r²SCAN+rVV10's mean errors by pass marks that we fixed beforehand. Its measurements are mostly of small molecules, and its desorptions mostly of weakly bound ones, near 200 K. The 55 free-energy barriers to desorption from metals were 22% off, mostly too high, which passes, but is no better than guessing one value for all (rev-vdW-DF2 was 30% off, mostly too low, and misses). Without Au and Ag r²SCAN+rVV10's error is 32%, which would miss. The 31 on bare oxides and graphite were 18% off, which passes (rev-vdW-DF2 was 29% off, and misses). The 20 prefactors of desorption were 1.5 decades off, mostly too high, which only just passes, but is no better than guessing one value for all. The 16 free-energy barriers to a first reaction on metals were 26% off, mostly too low, which misses (rev-vdW-DF2 was 26% off, mostly too low, and misses). The 14 free-energy barriers to a layer's decomposition on metals were 51% off, mostly too high, which misses, and is no better than guessing one value for all (rev-vdW-DF2 was 50% off, and misses). The worst was four times too high, in a perfect layer that left its fragments no free site, and 3 more layers gave no value. The 10 chances that a precursor reacts at a collision were 4.2 decades off, too high in 8, which misses, and is no better than guessing one value for all (rev-vdW-DF2 was 4.0 decades off, too high in 8, and misses). About half of those references are our estimates from the dose that saturates a face, whereas the calculation is for its best site. The 12 chances that H₂ or CH₄ reacts at a collision with a metal were 1.6 decades off, too high in 12, which passes (rev-vdW-DF2 was 1.0 decades off, too high in 10, and passes). The 43 full layers' densities were 27% off, which misses. On metals the outcome was right for 42 of 43 molecules that react on heating, and 18 of 27 that leave whole, which misses. Another 5 of its slowest cases hadn't ended. No rate was checked for a precursor of Mo, Ru or Hf, on a native oxide, or for any precursor on a layer. The SiO₂ slab isn't in its lowest form. The values here count from the slab as it was prepared, unless they say otherwise.", "definitions": "Energies are electronic ones, in eV, with no zero-point term. A binding energy, a top and a reaction energy count from the surface and the molecule apart, and are negative where they lie lower. A reaction's top is its highest saddle, or what stands in for one, and its products may lie higher still. Its barrier is that top above the whole molecule's bound state, as it's given. No barrier was searched between that state and the gas or a path's start, so the desorption barrier is taken as the binding's size. A reaction's values are those of the site where its path was followed, and its product may lie lower at another. A table of the fastest reaction's rates takes each method's own fastest at each temperature. A star marks what is bound to the surface, and ·H a molecule or ligand that has taken up a hydrogen.", "rates": {"about": "Rates are by transition-state theory, from each named method's energies on r²SCAN+rVV10's structures, with a value for each temperature. The spread is the range of the methods' logarithms. rev-vdW-DF2 and optB88-vdW are close kin, so their agreement shows little. Gases are ideal, with their translation, rigid rotation, symmetry number and spin. Calculated vibrations are r²SCAN+rVV10's harmonic ones, of the whole molecule and of the surface's light atoms that it engages. A small imaginary one counts as real, and any under 50 cm⁻¹ is raised to that. Estimated vibrations come from a rule of ours, which turns a gas's rigid motions into soft vibrations and is fitted to calculated ones, so their prefactors are only typical ones. On 919 calculated states, most of them outside that fit, it misses the free energy's thermal part by 12% on average (about 13-fold in a rate at 280 °C), and by far more with bulky ligands, so it's shifted to match a like calculated state where there is one. Every site is taken to cover 0.2 nm², to match the calculated one, to ignore its neighbours and to trap each molecule that strikes it while it's empty. Desorption follows from that by detailed balance. “At once” marks a constant over kT/h, about 10¹³ s⁻¹, where this theory fails and no spread is given. A reaction's rate is how fast an unreacted site is converted for good, if that were its only reaction. A product can fall back until its by-product leaves, or until a further step uses it up, which is assumed to take a second. Only the time that a site spends unreacted is counted, so a rate can exceed that step's. An H atom that splits off an arriving molecule on a metal is assumed not to return. The rate includes the wait for a molecule, so it can't exceed the collisions, and methods that all reach that limit may still differ on the barrier. Tunnelling, other conformers and a weakly bound molecule's free gliding are left out, so the spread isn't the whole error. These are single steps on an ideal face, and not rates of growth.", "celsius": [150, 250, 350], "pressures_Pa": {"precursor": 10, "co-reactant": 100}}, "surfaces": {"TiN(100)": {"is": "bare TiN(100)", "work_function_eV": {"r²SCAN+rVV10": 2.79}}, "SiO₂": {"is": "amorphous SiO₂ with 4.1 OH per nm²", "note": "This is one patch of 1.5 nm² of one glass, whose sites differ from each other and from other patches'. It has strained small rings, and hollows about 5 Å deep.", "slab's_band_edges_from_the_vacuum_eV": {"r²SCAN+rVV10": {"highest_filled": -8.15, "lowest_empty": -1.93}, "HSE06-D3(BJ)": {"highest_filled": -9.09, "lowest_empty": -1.75}}}}, "co_reactant_on_the_clean_surface": {"TiN(100)": {"whole_molecule": {"shortest_distances_Å": {"its H to the face's Ti": 2.24}, "bader_charge_of_the_bound_molecule_e": -0.02, "binding_energy_eV": {"r²SCAN+rVV10": -0.18, "rev-vdW-DF2": -0.12, "optB88-vdW": -0.13, "spread": "0.06 eV (33%)"}, "vibrations": "calculated", "desorption": {"log10_rate_constant_per_second": {"r²SCAN+rVV10": ["at once", "at once", "at once"], "rev-vdW-DF2": ["at once", "at once", "at once"], "optB88-vdW": ["at once", "at once", "at once"]}}}, "fastest_reaction_by_r²SCAN+rVV10_at_250_C": {"equation": "H₂ → H* + H*, on the face's metal atoms", "doubts": ["Some of these results are doubtful; see the notes after them."], "sort": "scission of its H–H bond on the face's metal atoms", "lengths_at_its_top_Å": {"H–H, parting": 1.4}, "bader_charge_of_the_gas's_atoms_at_its_end_e": -1.01, "barrier_eV": {"r²SCAN+rVV10": 1.18, "rev-vdW-DF2": 1.27, "optB88-vdW": 1.26, "spread": "0.09 eV (8%)"}, "top_eV": {"r²SCAN+rVV10": 1.01, "rev-vdW-DF2": 1.16, "optB88-vdW": 1.13, "spread": "0.15 eV (15%)"}, "reaction_energy_eV": {"r²SCAN+rVV10": 0.34, "rev-vdW-DF2": 0.64, "optB88-vdW": 0.52, "spread": "0.30 eV (88%)"}, "vibrations": "calculated", "log10_prefactor_per_second_at_250_C": 12.2, "notes_on_the_results": {"doubts": ["By r²SCAN+rVV10 at 250 °C its H could return within a second, so its rate holds only if that H is carried off."]}}, "log10_rate_of_the_fastest_reaction_per_site_per_second": {"r²SCAN+rVV10": [-7.3, -5.1, -3.6], "rev-vdW-DF2": [-9.1, -6.6, -4.8], "optB88-vdW": [-8.8, -4.6]}, "other_reactions": [{"equation": "H₂ → H* + H*, with one H going to the face's N", "r²SCAN+rVV10": {"top_eV": 0.68, "reaction_energy_eV": 0.59}, "notes_on_the_results": {"doubts": ["At 250 °C its product mostly falls back."]}}]}}, "comparison": {"about": "These are calculated steps on ideal slabs, and no forecast of whether or where a film grows, even where the methods agree. A rule that we built on such steps called 22 of 50 published cases of selective deposition rightly (44%), where always saying “no selectivity” gets 25. What follows comes from the same states as the rates above. The precursor's uptake is how often an empty site gains it for at least a second. Where the bound molecule stays that long, every collision is assumed to count, less any that a calculated saddle before that state turns back. Otherwise it's the collisions times the chance of its likeliest reaction that leaves its central atom there. It has a range where a product can fall back or carry that atom off, or where the whole molecule, if it ignored its neighbours, would fill most sites but leaves within a second, as the further step that uses that state up takes a second or no time. Where r²SCAN+rVV10 has a by-product leave within that second, its calculated exit is the further step, and gives no range.", "log10_of_the_precursor's_uptake_on_TiN(100)_over_that_on_SiO₂": {"r²SCAN+rVV10": ["4.3 to 6.3", "4.7 to 8.7", "4.9 to 8.1"], "rev-vdW-DF2": ["4.9 to 7.7", "5.1 to 9.1", "3.7 to 7.6"], "optB88-vdW": ["0.0 to 2.9", "1.8 to 5.3", "2.4 to 4.4"], "spread": [3.8, 3.7]}, "at_250_C": "By r²SCAN+rVV10, on TiN(100) the precursor is taken up by reacting (Ir(MeCp)(chd) → Ir(chd)* + MeCp*), at about 10^4 s⁻¹. On TiN(100) part of that reaction's way has no calculated top, so the rate may be too high. On SiO₂ the precursor is taken up by reacting (O–H* + Ir(MeCp)(chd) → O–Ir(MeCp)(chd·H)* (one of its paths)), at about 10^-5 s⁻¹, or at about 10^-1 s⁻¹ if the product of another path (O–H* + Ir(MeCp)(chd) → O–Ir(MeCp)(chd·H)* (one of its paths)), which can fall back, is used up at once. Its calculated uptake is at least tenfold faster on TiN(100) by all 3 methods."}}